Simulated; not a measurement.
{"formula": "Ba4PaPu3O12", "space_group": "C2/m", "property": "relaxed structure and formation energy", "method": {"name": "r²SCAN", "program": "dft", "known_error": "On compounds of Pa to Cm in our tests, with or without rVV10, it missed over 50 measured formation enthalpies by 0.07 to 0.08 eV per atom and 147 volumes by 2.2% on average."}, "notes": ["A learned potential took the relaxation's first steps, and DFT finished it. No distortion of lower symmetry was looked for, except any that an order of spins or orbitals brings, so the crystal may be unstable against one.", "The values with spin–orbit coupling rest on a further run, with no atom moved and the spins started along c. All the others leave it out. With Pa to Cm we haven't tested the coupling's effect on the formation energy against measurement, and it can differ much between functionals and between programs.", "The hull is built from a list of measured and predicted phases of these elements, in the same method. Most of those were relaxed by a learned potential and then loosely by DFT, which in a few left the potential's cell as it was.", "In our tests the cohesive energies of Th to Cm missed by up to 1 eV per atom.", "The density takes Pu's mass number as 244.", "The states at the Fermi level are averaged over about 0.1 eV.", "A label such as Ba1 counts that element's sites, in the structure's order.", "The formation energy is relative to bcc Ba, tetragonal Pa, distorted δ-Pu (not its usual form, antiferromagnetic in r²SCAN, unlike the real metal) and O₂ molecules.", "Our list of phases has no other structure of this formula, so none was compared.", "Few compounds of Pa have been made, so a missing competing phase is likelier than usual.", "A partly filled 5f shell has several states in r²SCAN, and a calculation can end in one that is up to 0.1 eV per atom above the lowest, with another gap and another ranking of the magnetic orders. An order of the 5f electrons can distort a crystal far more here than it really does: in our tests it strained a cubic one by 3.5%.", "The moments on plutonium are the spins alone, without the orbital moment, which opposes the spin and is usually as large or larger. The real moments on plutonium, and their order, may be quite different, or they may vanish.", "Protactinium and plutonium have no stable isotopes, so this crystal is radioactive.", "r²SCAN can give a metal moments that are too large, or that the real one lacks, and can choose the wrong order."], "caution": "Some of these results are doubtful; see the notes after them.", "structure": {"cell": {"a": 8.789, "b": 12.481, "c": 7.642, "beta": 124.8}, "sites": [["Ba", "2a", 0, 0, 0], ["Ba", "2b", 0, 0.5, 0], ["Ba", "4f", 0.25, 0.25, 0.5], ["Pa", "2c", 0, 0, 0.5], ["Pu", "2d", 0, 0.5, 0.5], ["Pu", "4e", 0.25, 0.25, 0], ["O", "4g", 0, 0.284, 0], ["O", "4i", 0.2792, 0, 0.5754], ["O", "8j", 0.0762, 0.1234, 0.7386], ["O", "8j", 0.1605, 0.373, 0.7484]], "relaxed_in": "r²SCAN", "before_relaxation": {"source": "a calculated one from the Alexandria database", "space_group": "Im-3m", "cell": {"a": 8.893}, "sites": [["Ba", "8c", 0.25, 0.25, 0.25], ["Pa", "2a", 0, 0, 0], ["Pu", "6b", 0, 0.5, 0.5], ["O", "12d", 0.25, 0, 0.5], ["O", "12e", 0.2446, 0, 0]]}}, "values": {"formation_energy_eV_per_atom": -3.411, "energy_above_hull_meV_per_atom": 14, "cohesive_energy_eV_per_atom": 6.33, "band_gap_eV": 0.0, "states_at_fermi_level_per_eV_per_atom": 0.24, "unenhanced_sommerfeld_coefficient_mJ_per_K2_per_mol_of_atoms": 0.58, "density_g_per_cm3": 8.22, "volume_Å3_per_atom": 17.21, "magnetic_order": "antiferromagnetic", "kind_of_order_is_decided_in_this_method": false, "net_moment_μB_per_formula_unit": 0.0, "formation_energy_with_spin_orbit_eV_per_atom": -3.425, "band_gap_with_spin_orbit_eV": 0.0, "states_at_fermi_level_with_spin_orbit_per_eV_per_atom": 0.24, "dimensions_of_bonding": 3, "is_polar": false, "nearest_neighbours_Å": {"Pa–O": 2.18, "Pu–O": 2.22, "Ba–O": 2.67}, "neighbours": {"Ba1": "8 O (4 at 2.89 and 4 at 2.93 Å) [BaO₈ cube; 4 more O at 3.54 to 3.61 Å]", "Ba2": "12 O (4 at 2.67 to 2.70 and 8 at 3.36 to 3.43 Å) [distorted BaO₁₂ cuboctahedron]", "Ba3": "12 O at 2.84 to 3.37 Å", "Pa": "6 O at 2.18 Å [PaO₆ octahedron]", "Pu1 and Pu2": "6 O at 2.22 to 2.32 Å [PuO₆ octahedron]", "O1": "2 Pu at 2.24 Å (158° apart) and 3 Ba (1 at 2.70 and 2 at 3.17 Å)", "O2": "1 Pa at 2.18 Å, 1 Pu at 2.32 Å and 3 Ba (1 at 2.67 and 2 at 3.16 Å)", "O3": "1 Pa at 2.18 Å, 1 Pu at 2.31 Å and 4 Ba (2 at 2.84 to 2.89 and 2 at 3.37 to 3.43 Å)", "O4": "2 Pu at 2.22 and 2.25 Å (164° apart) and 4 Ba (2 at 2.88 to 2.93 and 2 at 3.34 to 3.36 Å)"}, "shortest_distances_of_other_pairs_Å": {"Ba–Pa": 3.82, "Ba–Pu": 3.82}, "lowest_mixture_of_other_formulas": [{"formula": "BaPuO3", "space_group": "Pnma", "share_of_atoms": 0.5, "formation_energy_eV_per_atom": -3.34, "structure_is_from": "the Materials Project"}, {"formula": "Ba2PaPuO6", "space_group": "P2_1/c", "share_of_atoms": 0.5, "formation_energy_eV_per_atom": -3.511, "structure_is_by_analogy": true}], "energy_above_that_mixture_meV_per_atom": 14}, "notes_on_the_results": {"notes": ["The crystal's relaxation began in space group Im-3m with 20 atoms in the primitive cell, and didn't keep that symmetry.", "Through its 8 O, Ba1 shares faces with 2 Ba, edges with 4 Ba, 2 Pa and 6 Pu, and corners with 8 Ba. Through its 12 O, Ba2 shares faces with 6 Ba, 2 Pa and 6 Pu, and corners with 8 Ba. Through its 12 O, Ba3 shares faces with 4 Ba, 2 Pa and 6 Pu, edges with 2 Ba, and corners with 12 Ba. Through its 6 O, Pa shares faces with 6 Ba, edges with 2 Ba, and corners with 6 Pu. Through its 6 O, each Pu shares faces with 6 Ba, edges with 2 Ba, and corners with 2 Pa and 4 Pu (Pu–O–Pu 158 to 164°).", "The magnetic order is undecided, since the states that were compared may fill their orbitals differently.", "Against the structure on which the magnetic orders were first compared, the lowest one's relaxation strains the crystal by up to 1.5% and shifts atoms by up to 0.45 Å.", "The starting structure's symmetry leaves electrons in a partly filled degenerate level, so strains that split it were tried too, and led to this state.", "Spin–orbit coupling, which the search of orders leaves out, splits an f shell's levels by itself, so the real crystal may gain nothing by distorting.", "Any gap is under 0.05 eV. Its Fermi level lies about 0.2 eV above a gap of about 0.7 eV, with 2 electrons between them for every 40 atoms. r²SCAN puts the filled 5f levels of protactinium and plutonium too high and the empty ones too low, which can close a gap. Such salts are usually insulators, so the real crystal may well have a gap."]}, "run_times": {"relaxation_and_ground_state": ["The learned potential PET-OMat, first guess at the structure, which DFT may not use (20 atoms): 7 s on 4 vCPUs (Intel Xeon).", "r²SCAN single point, 13 runs (20 atoms, spin-polarised): from 32 s (32 k-points, light settings) to 98 s (4×4×4 k-mesh, light settings) on 4 vCPUs (Intel Xeon), summing to 12 min.", "r²SCAN single point, 10 runs (spin-polarised): from 28 s (40 atoms, 32 k-points, light settings) to 8.2 min (40 atoms, 128 k-points) on 16 vCPUs (Intel Xeon), summing to 24 min.", "r²SCAN relaxation, 6 runs (spin-polarised): from 67 s (20 atoms, 5×5×5 k-mesh, 5 steps) to 46 min (40 atoms, 54 k-points, 23 steps) on 16 vCPUs (Intel Xeon), summing to 75 min.", "r²SCAN single point with band energies (40 atoms, 128 k-points, bands at 113 k-points, spin-polarised): 8.4 min on 16 vCPUs (Intel Xeon).", "r²SCAN single point with density of states (40 atoms, 32 k-points, 256-point k-mesh for the density of states, spin-polarised): 3.5 min on 16 vCPUs (Intel Xeon).", "r²SCAN+SOC single point with density of states, with its SCF unconverged (40 atoms, 32 k-points, 256-point k-mesh for the density of states): 59 min on 16 vCPUs (Intel Xeon).", "r²SCAN+SOC single point with density of states (40 atoms, 32 k-points, 256-point k-mesh for the density of states): 2.7 h on 32 vCPUs (Intel Xeon).", "Together these used 131 vCPU-hours."]}}